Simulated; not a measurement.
{"formula": "YPd2Ga", "space_group": "R-3m", "property": "relaxed structure and formation energy", "method": {"name": "r²SCAN", "program": "dft", "known_error": "On alloys and other crystals with few anions or none in our tests, it missed measured formation enthalpies by 0.05 eV per atom and volumes by 1.5% on average. Its competing phases and elements may have used any of our builds. Put on one zero, their energies agreed within 0.13 meV per atom in nine of ten, but about one magnetic run in fifty ended in another state."}, "notes": ["A learned potential took the relaxation's first steps, and DFT finished it. No distortion of lower symmetry was looked for, except any that an order of spins or orbitals brings, so the crystal may be unstable against one.", "The hull is built from a list of measured and predicted phases of these elements, in the same method. Most of those were relaxed by a learned potential and then loosely by DFT, which in a few left the potential's cell as it was.", "In our tests the cohesive energies of 22 transition metals missed by 0.4 eV per atom on average, and a compound carries its elements' errors in proportion.", "The states at the Fermi level are averaged over about 0.1 eV.", "The formation energy is relative to hcp Y (ferromagnetic in r²SCAN, unlike the real metal; the moments lower that metal by about 40 meV per Y atom), fcc Pd (ferromagnetic in r²SCAN, unlike the real metal; the moments lower that metal by about 10 meV per Pd atom) and α-Ga."], "values": {"formation_energy_eV_per_atom": -0.864, "energy_above_hull_meV_per_atom": 57, "cohesive_energy_eV_per_atom": 4.65, "band_gap_eV": 0.0, "states_at_fermi_level_per_eV_per_atom": 0.49, "unenhanced_sommerfeld_coefficient_mJ_per_K2_per_mol_of_atoms": 1.15, "density_g_per_cm3": 8.25, "volume_Å3_per_atom": 18.7, "magnetic_order": "none", "dimensions_of_bonding": 3, "is_polar": false, "nearest_neighbours_Å": {"Pd–Ga": 2.62, "Y–Pd": 2.89}, "neighbours": {"Y": "8 Pd (2 at 2.89 and 6 at 2.99 Å) and 6 Ga at 3.38 Å", "Pd": "3 Ga at 2.62 Å, 3 Pd at 2.85 Å and 4 Y (1 at 2.89 and 3 at 2.99 Å)", "Ga": "6 Pd at 2.62 Å and 6 Y at 3.38 Å"}, "lowest_mixture_of_other_formulas": [{"formula": "Y3Pd7Ga4", "space_group": "C2/m", "share_of_atoms": 0.525, "formation_energy_eV_per_atom": -0.887, "structure_is_from": "Alexandria"}, {"formula": "YPdGa", "space_group": "Pnma", "share_of_atoms": 0.263, "formation_energy_eV_per_atom": -0.944, "structure_is_from": "the Materials Project"}, {"formula": "Y4Pd12Ga", "space_group": "Im-3m", "share_of_atoms": 0.212, "formation_energy_eV_per_atom": -0.91, "structure_is_from": "Alexandria"}], "energy_above_that_mixture_meV_per_atom": 43}, "structure": {"cell": {"a": 4.394, "c": 13.416}, "sites": [["Y", "3a", 0, 0, 0], ["Pd", "6c", 0, 0, 0.2151], ["Ga", "3b", 0, 0, 0.5]], "relaxed_in": "r²SCAN", "before_relaxation": {"source": "a calculated one from the Alexandria database", "space_group": "R-3m", "cell": {"a": 4.429, "c": 13.463}, "sites": [["Y", "3a", 0, 0, 0], ["Pd", "6c", 0, 0, 0.2175], ["Ga", "3b", 0, 0, 0.5]]}}, "notes_on_the_results": {"notes": ["The crystal lies 57 meV per atom above another structure of this formula, one from the Materials Project in space group Pnma. That structure has a formation energy of −0.921 eV per atom and 18.2 Å³ per atom, and is listed with 16 atoms in its primitive cell. On its own mesh of k-points, that structure's gap is zero in r²SCAN. The Materials Project or the COD lists a sample in that space group.", "No lower state came from starting with parallel spins."]}, "run_times": {"relaxation_and_ground_state": ["The learned potential PET-MAD, first guess at the structure, which DFT may not use (4 atoms): 12 s on 4 vCPUs (Intel Xeon).", "r²SCAN single point, 4 runs (4 atoms): from 6 s (448 k-points, light settings) to 9 s (448 k-points, spin-polarised, light settings) on 4 vCPUs (Intel Xeon), summing to 31 s.", "r²SCAN relaxation (4 atoms, 675 k-points, 7 steps): 16 s on 4 vCPUs (Intel Xeon).", "r²SCAN relaxation (4 atoms, 2,700 k-points, 7 steps): 13 s on 16 vCPUs (Intel Xeon).", "r²SCAN single point with band energies (4 atoms, 675 k-points, bands at 292 k-points): 19 s on 4 vCPUs (Intel Xeon).", "Together these used 8.7 vCPU-minutes."]}}